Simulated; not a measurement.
{"formula": "MgPd2Ag6", "space_group": "C2/m", "property": "relaxed structure and formation energy", "method": {"name": "r²SCAN", "program": "dft", "known_error": "On alloys and other crystals with few anions or none in our tests, it missed measured formation enthalpies by 0.05 eV per atom and volumes by 1.5% on average. Its competing phases and elements may have used any of our builds. Put on one zero, their energies agreed within 0.13 meV per atom in nine of ten, but about one magnetic run in fifty ended in another state."}, "notes": ["A learned potential took the relaxation's first steps, and DFT finished it. No distortion of lower symmetry was looked for, except any that an order of spins or orbitals brings, so the crystal may be unstable against one.", "The hull is built from a list of measured and predicted phases of these elements, in the same method. Most of those were relaxed by a learned potential and then loosely by DFT, which in a few left the potential's cell as it was.", "In our tests the cohesive energies of 22 transition metals missed by 0.4 eV per atom on average, and a compound carries its elements' errors in proportion.", "The states at the Fermi level are averaged over about 0.1 eV.", "A label such as Ag1 counts that element's sites, in the structure's order.", "The formation energy is relative to hcp Mg, fcc Pd (ferromagnetic in r²SCAN, unlike the real metal; the moments lower that metal by about 10 meV per Pd atom) and fcc Ag.", "Our list of phases has no other structure of this formula, so none was compared."], "structure": {"cell": {"a": 12.412, "b": 3.981, "c": 6.4, "beta": 108.69}, "sites": [["Mg", "2a", 0, 0, 0], ["Pd", "4i", 0.4474, 0, 0.6768], ["Ag", "4i", 0.1089, 0, 0.661], ["Ag", "4i", 0.223, 0, 0.3356], ["Ag", "4i", 0.3341, 0, 0.9993]], "relaxed_in": "r²SCAN", "before_relaxation": {"source": "a calculated one from the Alexandria database", "space_group": "C2/m", "cell": {"a": 12.5, "b": 4.012, "c": 6.503, "beta": 108.62}, "sites": [["Mg", "2a", 0, 0, 0], ["Pd", "4i", 0.4475, 0, 0.6765], ["Ag", "4i", 0.109, 0, 0.6613], ["Ag", "4i", 0.2229, 0, 0.3354], ["Ag", "4i", 0.3345, 0, 0.999]]}}, "values": {"formation_energy_eV_per_atom": -0.164, "energy_above_hull_meV_per_atom": 35, "cohesive_energy_eV_per_atom": 3.18, "band_gap_eV": 0.0, "states_at_fermi_level_per_eV_per_atom": 0.27, "unenhanced_sommerfeld_coefficient_mJ_per_K2_per_mol_of_atoms": 0.63, "density_g_per_cm3": 9.8, "volume_Å3_per_atom": 16.65, "magnetic_order": "none", "dimensions_of_bonding": 3, "is_polar": false, "nearest_neighbours_Å": {"Mg–Pd": 2.79, "Ag–Ag": 2.82, "Pd–Ag": 2.84}, "neighbours": {"Mg": "4 Pd at 2.79 Å and 8 Ag (4 at 2.86, 2 at 2.90 and 2 at 2.91 Å) [cuboctahedron]", "Pd": "2 Mg at 2.79 Å, 9 Ag at 2.84 to 2.94 Å and 1 Pd at 2.95 Å [cuboctahedron]", "Ag1": "7 Ag at 2.83 to 2.94 Å, 4 Pd (2 at 2.85 and 2 at 2.86 Å) and 1 Mg at 2.90 Å [cuboctahedron]", "Ag2": "8 Ag at 2.82 to 2.90 Å, 3 Pd (2 at 2.89 and 1 at 2.94 Å) and 1 Mg at 2.91 Å [cuboctahedron]", "Ag3": "2 Pd at 2.84 and 2.85 Å, 8 Ag at 2.84 to 2.94 Å and 2 Mg at 2.86 Å [cuboctahedron]"}, "shortest_distances_of_other_pairs_Å": {"Mg–Mg": 3.98}, "lowest_mixture_of_other_formulas": [{"formula": "PdAg7", "space_group": "Fm-3m", "share_of_atoms": 0.444, "formation_energy_eV_per_atom": -0.039, "structure_is_from": "Alexandria"}, {"formula": "Mg2Pd3", "space_group": "C2/m", "share_of_atoms": 0.278, "formation_energy_eV_per_atom": -0.652, "structure_is_by_analogy": true}, {"formula": "Ag", "share_of_atoms": 0.278}], "energy_above_that_mixture_meV_per_atom": 35}, "notes_on_the_results": {"notes": ["No lower state came from starting with parallel spins."]}, "run_times": {"relaxation_and_ground_state": ["The learned potential PET-MAD, first guess at the structure, which DFT may not use (9 atoms): 12 s on 4 vCPUs (AMD EPYC).", "r²SCAN single point, 2 runs (9 atoms): 12 s (225 k-points, light settings) and 14 s (72 k-points, spin-polarised) on 4 vCPUs (AMD EPYC).", "r²SCAN single point, 3 runs (9 atoms): from 8 s to 10 s (both of those: 225 k-points, spin-polarised, light settings) on 16 vCPUs (AMD EPYC), summing to 27 s.", "r²SCAN relaxation, 2 runs (9 atoms): 13 s (270 k-points, 5 steps) and 21 s (640 k-points, 4 steps) on 16 vCPUs (AMD EPYC).", "r²SCAN single point with band energies (9 atoms, 360 k-points, bands at 424 k-points): 18 s on 16 vCPUs (Intel Xeon).", "Together these used 24 vCPU-minutes."]}}